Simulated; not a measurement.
{"formula": "YCu2", "space_group": "Imma", "property": "relaxed structure and ground state", "method": {"name": "B3LYP", "program": "dft", "in_general": "The crystal is relaxed with density functional theory in a plane-wave PAW code, using B3LYP, a hybrid functional that was fitted to molecules, with a fifth of exact exchange, with spin. DFT starts from a learned potential's guess (PET-MAD or PET-OMat) where that lies near the starting structure, and from the starting structure too where the guess goes far. A few collinear magnetic orders are tried wherever a moment survives, and the relaxation keeps the starting symmetry unless such an order lowers it. All this is at 0 K, for perfectly ordered crystals, without zero-point energy, spin–orbit coupling, a Hubbard U or long-range dispersion forces. Here r²SCAN relaxes each crystal first and searches its magnetic orders. B3LYP then relaxes it again on a coarser k-mesh, and its energy is corrected to the usual mesh by the change that r²SCAN shows between the two. In HSE06, where we tested it, that leaves an error of about 2 meV per atom in an insulator, and up to 20 in a metal. Where both functionals give a crystal no moments and a gap of over 0.15 eV, and r²SCAN shows that the coarser mesh displaces its structure, that is corrected in the same way."}, "notes": ["B3LYP began from r²SCAN's result, and ran on a coarser k-mesh. Its energy is corrected to the usual mesh by the change that r²SCAN shows between the two, which in a metal leaves it uncertain by 5 to 20 meV per atom."], "structure": {"cell": {"a": 4.3, "b": 7.142, "c": 7.508}, "sites": [["Y", "4e", 0, 0.25, 0.0014], ["Cu", "8h", 0, 0.0013, 0.6662]], "relaxed_in": "B3LYP", "starting_structure": "a measured one from the Crystallography Open Database", "before_relaxation": {"space_group": "Imma", "cell": {"a": 4.308, "b": 6.891, "c": 7.303}, "sites": [["Y", "4e", 0, 0.25, 0.046], ["Cu", "8h", 0, 0.052, 0.662]]}}, "values": {"volume_Å3_per_atom": 19.22, "density_g_per_cm3": 6.22, "formation_energy_eV_per_atom": -0.339, "band_gap_eV": 0.0, "magnetic_order": "none"}, "measured": ["Measured at an unlisted temperature: a = 4.308 Å, b = 6.891 Å and c = 7.303 Å (Kejriwal and Ryba, Acta Crystallographica 16, 853, 1963; COD 2310298). The relaxed volume is 6.3% larger. In the measured cell, the relaxed fractional coordinates put every atom within 0.36 Å of its measured place."], "notes_on_the_results": {"notes": ["Relaxed YCu₂: space group Imma, which is within 0.1 Å of space group P6/mmm, 6 atoms in the primitive cell, 19.22 Å³ per atom, 6.22 g/cm³", "Neighbours: Y has 12 Cu (8 at 3.06, 2 at 3.07 and 2 at 3.08 Å) and 2 Y at 3.57 Å. Cu has 3 Cu (2 at 2.49 and 1 at 2.50 Å) and 6 Y (4 at 3.06, 1 at 3.07 and 1 at 3.08 Å).", "Formation energy: −0.339 eV per atom, from hcp Y (space group P6_3/mmc, antiferromagnetic in the lowest state that our search found in B3LYP, unlike the real metal) and fcc Cu (space group Fm-3m).", "Magnetism: no moments. No lower state with moments came from a search in r²SCAN.", "r²SCAN had relaxed the crystal to 17.65 Å³ per atom.", "Band gap (B3LYP): none, so it is a metal."]}, "run_times": {"this_calculation": ["r²SCAN single point, 12 runs: from 5 s (6 atoms, 144 k-points) to 84 s (12 atoms, 160 k-points, spin-polarised, light settings) on 4 vCPUs, summing to 6.0 min.", "r²SCAN single point, 2 runs (12 atoms, 180 k-points, spin-polarised, light settings): 21 to 22 s each on 16 vCPUs (Intel Xeon).", "r²SCAN relaxation (6 atoms, 360 k-points, 7 steps): 85 s on 4 vCPUs (Intel Xeon).", "r²SCAN relaxation (6 atoms, 864 k-points, 6 steps): 63 s on 16 vCPUs (Intel Xeon).", "B3LYP relaxation (6 atoms, 144 k-points, 10 steps): 9.7 min on 16 vCPUs (AMD EPYC).", "Together these used 3.6 vCPU-hours."]}}